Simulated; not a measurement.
{"material": "amorphous SiO₂/largely crystalline HfO₂ with an oxide layer of 75% W and 25% Pb", "family": "dipole layers between amorphous silica and largely crystalline hafnia", "design": {"dopant": "Pb", "codopant": "W", "share": 75}, "added_cations_1e14_per_cm2": {"Pb": 1.81, "W": 5.44}, "method": "Learned potentials made this structure. NEP89 quenched the two films, and PET-MAD relaxed them, and then, with every mass set to 25 u, melted the middle of the stack at 5000 K, held it at 3200 K for 4.5 ps, cooled it to 1400 K in 9 ps and then to 100 K, and relaxed it. r²SCAN at 500 eV (PAW, Γ point, dipole correction) then relaxed it for up to 12 steps, towards 0.12 eV/Å. Atoms tagged 0 stayed where the potentials put them, and those tagged 2 moved as one body. The undoped stacks' and crystalline oxides' values were calculated beforehand in the DFT code, with the same PAW files. A threshold shift is the vacuum step of a blank, which is the same stack with a layer of HfO₂, less this stack's.", "check_against_measurements": "This method missed its check: for six elements, differences between mean shifts were 0.32 V off, where 0.25 was allowed and predicting no change gives 0.44. That supports a large change's direction, and not its size. The other quantities are unchecked. No measured shift was compared for Pb. No measured shift was compared for W.", "limits": "There is no silicon channel, gate metal or fixed charge, and the layer was put at the interface by hand. The potentials have no explicit long-range electrostatics. PET-MAD's energies favour large dipoles more than r²SCAN's do, so it probably exaggerates differences between layers. The slab's free faces can set its gap. The melt's height is fixed by an assumed volume for each oxide, which the added thickness mostly repeats.", "note": "This is one small glass. Its step scatters from glass to glass by 0.6 to 1.2 V, depending on the layer, so only the mean of many is a prediction. A state's shares are as the DFT code divides it among the atoms, and another division would give other shares.", "zero_of_the_shifts": "The blank only adds HfO₂ to HfO₂, which should shift nothing, yet its vacuum step lies 0.26 ± 0.05 V from that of the stack with no layer, for an unknown cause. So the zero of these shifts is unsure by about that much, and those from the blank were mostly more negative than the measured ones.", "threshold_shift_of_all_cells_V": {"mean": -0.523, "standard_error": 0.065, "cells": 128, "mean_from_the_stack_with_no_layer": -0.258}, "r2SCAN": {"vacuum_step_hafnia_less_silica_eV": -0.986, "slab_gap_eV": 3.184, "highest_filled_state_shares": {"O": 0.95, "Si": 0.0, "Hf": 0.05, "Pb": 0.0, "W": 0.0}, "lowest_empty_state_shares": {"O": 0.38, "Si": 0.0, "Hf": 0.06, "Pb": 0.0, "W": 0.56}, "threshold_shift_V": -0.04, "largest_force_left_eV_per_angstrom": 0.112, "dopants": {"Pb": {"effective_coordination_number": 4.06, "oxygen_bond_angstrom": 2.384, "share_of_its_oxygens_on_Si": 0.4, "share_of_its_oxygens_on_Hf": 0.1}, "W": {"effective_coordination_number": 4.25, "oxygen_bond_angstrom": 1.821, "share_of_its_oxygens_on_Si": 0.14, "share_of_its_oxygens_on_Hf": 0.61}}, "Si_O_Si_bridges": 45, "oxygens_on_one_Si": 6, "O_O_bonds": 0}, "structure_from_the_learned_potentials": {"cell_angstrom": [10.5, 10.5, 31.0], "elements": "O Si O Si O O O O O O Si O Si O O O O Si O Si O O O Si O O Si O O O O Si Si Si O O Si O Si O O O O O O O Si Si Si O Si O Si Si O Si O O O O Si O Si Si O O O O O O Si O O Hf O O O O O O O Hf O O Hf O O Hf Hf Hf Hf O O O O O Hf O O O O O Hf O Hf Hf Hf O Hf O Hf Hf O O O Hf O Hf Hf O O O O Hf O O O O O O Hf O O Hf O O Hf O O Hf Hf O O O O O O Pb O O O O O W O W W W O O O O O Pb W O O O O O W O", "tags": "1000110001011011010110111001100111110001110011100010011110000100000001001121121222111222111222112121122121211221121121122122122221122211211222111111111111111111111111111111", "positions_angstrom": [[1.188, 2.997, 10.671], [8.499, 0.38, 6.687], [6.005, 5.307, 8.279], [9.253, 5.872, 7.222], [7.325, 2.271, 12.338], [7.009, 3.838, 10.169], [2.183, 1.842, 8.467], [8.112, 10.235, 8.13], [0.698, 2.908, 6.547], [6.316, 8.825, 9.29], [9.8, 2.844, 7.394], [8.231, 5.13, 12.293], [0.997, 1.801, 9.584], [5.594, 0.103, 7.66], [2.967, 4.068, 12.292], [7.063, 10.196, 12.596], [1.512, 9.627, 8.136], [6.512, 7.901, 10.586], [10.091, 1.973, 8.731], [9.364, 7.483, 9.975], [4.388, 4.001, 10.046], [7.318, 10.379, 5.675], [6.664, 0.818, 10.153], [4.14, 4.775, 11.452], [6.492, 6.282, 10.546], [7.854, 5.862, 6.389], [1.434, 7.113, 6.372], [1.129, 8.326, 14.87], [2.924, 8.454, 10.073], [1.994, 0.681, 6.107], [9.397, 4.352, 7.76], [10.452, 8.327, 13.773], [10.369, 10.01, 11.084], [1.465, 3.458, 12.182], [4.513, 2.419, 14.329], [5.261, 8.298, 11.548], [5.011, 2.874, 6.472], [5.503, 6.865, 6.172], [4.252, 7.87, 6.179], [8.117, 8.045, 10.913], [10.307, 8.786, 10.016], [1.024, 0.484, 10.521], [9.069, 6.907, 8.485], [4.816, 9.271, 5.464], [2.91, 8.246, 12.731], [3.67, 6.255, 11.131], [6.924, 4.949, 11.358], [2.5, 8.381, 8.528], [2.096, 2.129, 6.863], [8.59, 2.023, 6.664], [3.663, 7.854, 11.406], [5.71, 4.23, 5.891], [5.738, 3.947, 9.155], [9.784, 5.671, 12.237], [9.059, 0.462, 11.194], [7.542, 0.941, 11.532], [0.287, 4.471, 12.599], [1.685, 7.072, 7.992], [0.053, 6.23, 6.254], [9.991, 10.393, 6.381], [1.025, 9.971, 6.606], [5.577, 4.677, 12.283], [6.66, 10.376, 8.842], [6.28, 5.552, 6.678], [3.852, 8.416, 7.646], [5.303, 1.534, 5.59], [3.381, 3.003, 6.438], [5.571, 2.79, 8.016], [1.128, 8.597, 5.778], [1.592, 2.35, 13.401], [5.718, 0.02, 6.037], [2.946, 6.941, 5.687], [7.863, 2.908, 21.508], [0.994, 9.513, 20.165], [6.335, 9.222, 23.717], [1.991, 1.162, 19.545], [3.022, 4.896, 19.845], [6.332, 3.975, 23.718], [8.015, 0.287, 21.82], [8.085, 3.649, 25.529], [8.085, 8.9, 25.53], [4.583, 5.089, 24.012], [0.978, 2.61, 21.749], [1.316, 10.47, 21.896], [8.172, 9.642, 19.86], [9.833, 9.223, 23.713], [1.091, 1.207, 25.476], [8.083, 10.338, 24.003], [3.077, 0.607, 17.949], [2.587, 1.629, 21.431], [9.685, 1.771, 21.41], [9.837, 1.248, 23.522], [4.585, 1.207, 25.476], [2.831, 3.976, 23.719], [6.874, 6.564, 16.638], [5.095, 7.816, 18.463], [4.585, 10.337, 24.004], [4.587, 0.024, 21.823], [1.082, 3.647, 25.536], [5.026, 0.015, 17.588], [4.329, 2.234, 18.382], [6.334, 6.499, 23.527], [2.833, 7.753, 25.108], [1.014, 5.356, 21.936], [2.833, 2.5, 25.104], [4.651, 3.92, 19.446], [9.834, 2.502, 25.104], [4.337, 7.568, 21.246], [10.064, 6.676, 21.384], [1.079, 8.9, 25.53], [1.084, 5.087, 24.011], [8.636, 6.552, 17.724], [6.305, 5.135, 19.977], [2.836, 1.253, 23.516], [1.435, 7.588, 20.799], [2.806, 6.147, 21.34], [4.58, 3.647, 25.532], [6.164, 6.505, 21.459], [4.834, 9.17, 20.215], [9.837, 3.972, 23.717], [8.077, 1.21, 25.474], [3.046, 9.498, 19.409], [1.09, 6.459, 25.48], [1.082, 10.339, 24.003], [2.373, 9.588, 16.677], [2.838, 6.503, 23.524], [2.832, 9.227, 23.722], [9.833, 6.499, 23.527], [8.086, 6.459, 25.482], [8.028, 4.533, 18.135], [6.252, 1.545, 21.421], [6.332, 1.249, 23.518], [4.585, 8.896, 25.53], [6.335, 7.751, 25.108], [6.649, 2.677, 19.395], [9.636, 8.538, 20.849], [9.834, 7.755, 25.106], [4.61, 5.224, 21.972], [6.758, 8.28, 20.745], [6.332, 2.502, 25.102], [8.086, 5.089, 24.009], [4.584, 6.456, 25.486], [9.61, 3.203, 19.853], [4.454, 2.582, 21.096], [6.435, 2.272, 16.535], [10.055, 6.232, 10.75], [6.236, 0.195, 19.897], [3.659, 9.273, 14.526], [10.027, 6.849, 13.3], [2.666, 4.371, 15.241], [8.21, 8.245, 18.446], [7.834, 0.444, 18.052], [10.217, 6.926, 16.62], [6.287, 1.332, 17.98], [2.418, 6.94, 17.407], [1.247, 8.062, 16.848], [7.656, 10.006, 14.322], [2.834, 2.734, 14.803], [9.352, 5.882, 19.625], [9.866, 0.386, 19.97], [9.075, 8.855, 14.552], [4.721, 5.052, 17.596], [8.158, 5.533, 21.715], [6.782, 3.211, 14.328], [8.19, 4.27, 19.914], [8.109, 1.097, 14.825], [0.478, 8.857, 18.269], [6.303, 9.476, 15.242], [4.363, 7.328, 15.592], [0.168, 9.382, 12.56], [5.125, 6.716, 17.077], [2.47, 1.75, 16.259]]}, "structure_after_r2SCAN": {"cell_angstrom": [10.5, 10.5, 31.0], "elements": "O Si O Si O O O O O O Si O Si O O O O Si O Si O O O Si O O Si O O O O Si Si Si O O Si O Si O O O O O O O Si Si Si O Si O Si Si O Si O O O O Si O Si Si O O O O O O Si O O Hf O O O O O O O Hf O O Hf O O Hf Hf Hf Hf O O O O O Hf O O O O O Hf O Hf Hf Hf O Hf O Hf Hf O O O Hf O Hf Hf O O O O Hf O O O O O O Hf O O Hf O O Hf O O Hf Hf O O O O O O Pb O O O O O W O W W W O O O O O Pb W O O O O O W O", "tags": "1000110001011011010110111001100111110001110011100010011110000100000001001121121222111222111222112121122121211221121121122122122221122211211222111111111111111111111111111111", "positions_angstrom": [[1.139, 2.988, 10.657], [8.499, 0.38, 6.687], [6.005, 5.307, 8.279], [9.253, 5.872, 7.222], [7.336, 2.266, 12.365], [6.988, 3.818, 10.18], [2.183, 1.842, 8.467], [8.112, 10.235, 8.13], [0.698, 2.908, 6.547], [6.313, 8.838, 9.32], [9.8, 2.844, 7.394], [8.198, 5.082, 12.305], [0.987, 1.782, 9.582], [5.594, 0.103, 7.66], [2.958, 3.963, 12.255], [6.887, 10.212, 12.46], [1.512, 9.627, 8.136], [6.479, 7.878, 10.599], [10.091, 1.973, 8.731], [9.339, 7.465, 9.984], [4.375, 4.061, 10.022], [7.318, 10.379, 5.675], [6.641, 0.881, 10.102], [4.103, 4.765, 11.46], [6.456, 6.256, 10.581], [7.854, 5.862, 6.389], [1.434, 7.113, 6.372], [0.731, 8.38, 14.979], [2.92, 8.418, 10.072], [1.994, 0.681, 6.107], [9.397, 4.352, 7.76], [10.176, 8.346, 13.774], [10.313, 10.001, 11.091], [1.423, 3.443, 12.166], [4.405, 2.036, 14.222], [5.223, 8.263, 11.55], [5.011, 2.874, 6.472], [5.503, 6.865, 6.172], [4.252, 7.87, 6.179], [8.088, 8.013, 10.921], [10.282, 8.768, 10.031], [0.983, 0.469, 10.532], [9.069, 6.907, 8.485], [4.816, 9.271, 5.464], [2.85, 8.343, 12.734], [3.585, 6.248, 11.262], [6.887, 4.913, 11.385], [2.5, 8.381, 8.528], [2.096, 2.129, 6.863], [8.59, 2.023, 6.664], [3.619, 7.864, 11.45], [5.71, 4.23, 5.891], [5.738, 3.947, 9.155], [9.733, 5.65, 12.233], [8.995, 0.442, 11.16], [7.497, 0.97, 11.496], [0.29, 4.499, 12.594], [1.685, 7.072, 7.992], [0.053, 6.23, 6.254], [9.991, 10.393, 6.381], [1.025, 9.971, 6.606], [5.532, 4.631, 12.293], [6.66, 10.376, 8.842], [6.28, 5.552, 6.678], [3.852, 8.416, 7.646], [5.303, 1.534, 5.59], [3.381, 3.003, 6.438], [5.571, 2.79, 8.016], [1.128, 8.597, 5.778], [1.483, 2.335, 13.381], [5.718, 0.02, 6.037], [2.946, 6.941, 5.687], [7.173, 3.103, 21.661], [0.332, 9.714, 20.273], [5.632, 9.415, 23.849], [1.347, 1.284, 19.66], [2.342, 5.058, 19.98], [5.629, 4.168, 23.851], [7.32, 0.474, 21.949], [7.382, 3.842, 25.662], [7.382, 9.094, 25.662], [3.88, 5.283, 24.144], [0.302, 2.782, 21.86], [0.632, 10.641, 22.026], [7.496, 9.826, 19.986], [9.13, 9.416, 23.846], [0.388, 1.4, 25.609], [7.38, 10.531, 24.136], [2.487, 0.751, 18.06], [1.906, 1.794, 21.558], [9.001, 1.956, 21.551], [9.134, 1.442, 23.655], [3.882, 1.4, 25.608], [2.128, 4.17, 23.851], [6.271, 6.709, 16.78], [4.461, 7.952, 18.616], [3.882, 10.53, 24.137], [3.89, 0.201, 21.96], [0.379, 3.84, 25.669], [4.422, 0.2, 17.626], [3.707, 2.377, 18.564], [5.631, 6.693, 23.659], [2.13, 7.946, 25.241], [0.323, 5.554, 22.068], [2.13, 2.693, 25.236], [3.982, 4.094, 19.626], [9.131, 2.696, 25.237], [3.657, 7.746, 21.408], [9.388, 6.89, 21.527], [0.376, 9.093, 25.663], [0.381, 5.281, 24.144], [8.02, 6.742, 17.87], [5.635, 5.313, 20.125], [2.133, 1.446, 23.649], [0.756, 7.776, 20.911], [2.111, 6.328, 21.459], [3.876, 3.84, 25.665], [5.477, 6.685, 21.601], [4.166, 9.344, 20.387], [9.134, 4.165, 23.85], [7.374, 1.403, 25.606], [2.426, 9.652, 19.508], [0.387, 6.653, 25.613], [0.379, 10.532, 24.136], [1.715, 9.775, 16.822], [2.135, 6.696, 23.657], [2.129, 9.421, 23.854], [9.13, 6.692, 23.659], [7.382, 6.652, 25.614], [7.388, 4.714, 18.286], [5.572, 1.723, 21.548], [5.629, 1.443, 23.65], [3.882, 9.09, 25.662], [5.632, 7.944, 25.241], [5.988, 2.856, 19.554], [8.972, 8.744, 20.975], [9.131, 7.948, 25.238], [3.918, 5.4, 22.096], [6.087, 8.454, 20.885], [5.629, 2.695, 25.234], [7.383, 5.282, 24.142], [3.881, 6.65, 25.618], [8.943, 3.409, 20.008], [3.774, 2.759, 21.26], [5.827, 2.51, 16.677], [10.01, 6.199, 10.744], [5.547, 0.373, 20.015], [3.197, 9.335, 14.653], [9.905, 6.844, 13.288], [2.952, 4.287, 15.1], [7.545, 8.426, 18.571], [7.184, 0.653, 18.206], [9.556, 7.163, 16.712], [5.64, 1.541, 18.103], [1.711, 7.114, 17.65], [0.619, 8.252, 16.997], [7.198, 9.864, 14.217], [2.803, 2.634, 14.727], [8.676, 6.096, 19.778], [9.185, 0.589, 20.107], [8.711, 8.839, 14.384], [4.087, 5.188, 17.785], [7.476, 5.72, 21.861], [6.528, 3.075, 14.373], [7.517, 4.461, 20.069], [7.428, 0.902, 14.986], [-0.204, 9.061, 18.389], [5.794, 9.105, 14.866], [3.696, 7.406, 15.794], [0.048, 9.382, 12.583], [4.528, 6.832, 17.249], [2.246, 1.814, 16.207]]}, "run_times": ["melt and quench of 2 cells with the learned potential PET-MAD, 64 runs (172 atoms): 2,232 to 5,396 s each on 4 vCPUs (AMD EPYC, Intel Xeon).", "r²SCAN relaxation, 128 runs (172 atoms): 120 to 1,000 s each on 16 vCPUs (AMD EPYC, Intel Xeon).", "HSE06 single point, 4 runs (172 atoms): 479 to 562 s each on 16 vCPUs (AMD EPYC)."]}